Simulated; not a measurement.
{"formula": "Zn2TeSe", "space_group": "I-42d", "property": "phonon spectrum", "method": {"name": "harmonic phonons by finite displacements in r²SCAN+rVV10", "program": "The DFT code for the forces and phonopy 4.13 for the interpolation, with our own scripts for the force constants and sums", "known_error": "In our tests of r²SCAN on insulators without moments, the highest optical frequency at Γ, without any longitudinal shift, was typically 1.3% from the measured one (91 crystals) and the entropy at 298 K 1.2% (62), with nine in ten within about 6 and 4%, but one soft polar mode was 30% too low."}, "notes": ["The force constants are from frozen waves at 4 distinct wavevectors, on a superlattice that is at least 11 Å across.", "The LO–TO splitting is from Born charges and ε∞ found by perturbation theory with r²SCAN.", "The optical frequencies at Γ are without the shift of the longitudinal modes.", "The sums over the modes are given whether or not the crystal survives to each temperature, and leave out anharmonicity and thermal expansion.", "An instability between the calculated wavevectors could be missed, as could a weak one to a uniform strain.", "The Debye temperature is that of a Debye spectrum with the same mean frequency, and can lie far from the usual one, which rests on the sound waves.", "The dispersion's lines are in the reciprocal axes of the conventional cell, and run from Γ up to the wave that doubles the primitive cell. A point with * is interpolated, which is least sure for the lowest branches, and can make a real mode imaginary. At ζ = 0 the longitudinal modes have their shift for that direction.", "Wavevectors q are in the reciprocal axes of the conventional cell.", "The values leave out spin–orbit coupling.", "The remaining notes are on the crystal's structure and ground state.", "The gap in r²SCAN+rVV10 is typically 20 to 30% too narrow, by our tests.", "With spin–orbit coupling a gap in r²SCAN+rVV10 is usually too narrow, so it needn't be nearer the real one than the gap without."], "values": {"has_imaginary_modes": false, "highest_frequency_cm-1": 236, "optical_frequencies_at_gamma_cm-1": [62, 62, 77, 77, 84, 84, 155, 155, 167, 172, 172, 182, 184, 184, 193, 197, 197, 201, 209, 215, 215], "highest_longitudinal_frequency_at_gamma_cm-1": 236, "frequencies_at_zone_boundary_cm-1": {"q = (1/2, 1/2, 0)": [47, 47, 48, 48, 56, 56, 80, 80, 129, 129, 157, 157, 180, 180, 186, 186, 188, 188, 201, 201, 207, 207, 217, 217], "q = (1/2, 0, 1/2)": [52, 56, 64, 65, 66, 69, 85, 86, 107, 116, 145, 147, 174, 181, 181, 181, 184, 197, 201, 203, 214, 214, 216, 224], "q = (0, 0, 1)": [53, 53, 55, 55, 62, 62, 64, 64, 106, 106, 167, 167, 178, 178, 189, 189, 192, 192, 197, 197, 209, 209, 226, 226]}, "dispersion_cm-1": {"(ζ, 0, 0)": {"ζ = 0": [0, 0, 0, 62, 62, 77, 77, 84, 84, 155, 156, 167, 172, 172, 182, 184, 187, 193, 197, 201, 208, 209, 215, 235], "ζ = 1/4*": [31, 37, 51, 66, 67, 70, 74, 83, 84, 147, 147, 161, 176, 178, 180, 184, 186, 190, 200, 204, 208, 209, 217, 232], "ζ = 1/2*": [53, 54, 59, 61, 71, 77, 81, 85, 102, 129, 130, 155, 172, 179, 181, 183, 187, 193, 205, 206, 208, 213, 218, 224], "ζ = 3/4*": [53, 56, 60, 63, 64, 68, 68, 74, 111, 111, 145, 161, 177, 180, 184, 188, 190, 194, 202, 209, 210, 210, 220, 220], "ζ = 1": [53, 53, 55, 55, 62, 62, 64, 64, 106, 106, 167, 167, 178, 178, 189, 189, 192, 192, 197, 197, 209, 209, 226, 226]}, "(ζ, ζ, 0)": {"ζ = 0": [0, 0, 0, 62, 62, 77, 77, 84, 84, 155, 156, 167, 172, 172, 182, 184, 187, 193, 197, 201, 208, 209, 215, 235], "ζ = 1/8*": [19, 26, 40, 62, 68, 73, 73, 83, 84, 151, 152, 164, 175, 176, 182, 184, 188, 189, 199, 203, 207, 210, 216, 233], "ζ = 1/4*": [35, 51, 58, 62, 65, 74, 75, 81, 81, 147, 149, 157, 178, 178, 182, 184, 185, 190, 200, 206, 206, 209, 216, 228], "ζ = 3/8*": [46, 51, 52, 58, 59, 62, 71, 83, 106, 145, 153, 153, 178, 179, 184, 185, 187, 190, 201, 203, 205, 209, 216, 220], "ζ = 1/2": [47, 47, 48, 48, 56, 56, 80, 80, 129, 129, 157, 157, 180, 180, 186, 186, 188, 188, 201, 201, 207, 207, 217, 217]}, "(0, 0, ζ)": {"ζ = 0": [0, 0, 0, 62, 62, 77, 77, 84, 84, 155, 155, 167, 172, 172, 184, 184, 190, 193, 197, 197, 201, 215, 215, 236], "ζ = 1/4*": [15, 15, 28, 62, 62, 75, 75, 80, 82, 157, 157, 161, 174, 176, 183, 183, 190, 193, 197, 197, 206, 215, 215, 235], "ζ = 1/2*": [30, 30, 54, 63, 63, 71, 71, 71, 76, 146, 160, 160, 179, 182, 182, 182, 191, 193, 196, 196, 213, 213, 213, 233], "ζ = 3/4*": [44, 44, 60, 60, 61, 66, 66, 68, 82, 127, 165, 165, 180, 180, 185, 188, 191, 193, 196, 196, 210, 210, 220, 230], "ζ = 1": [53, 53, 55, 55, 62, 62, 64, 64, 106, 106, 167, 167, 178, 178, 189, 189, 192, 192, 197, 197, 209, 209, 226, 226]}}, "density_of_states": {"bin_width_cm-1": 20, "percent_of_modes": [0, 2, 12, 18, 4, 2, 4, 8, 6, 21, 21, 3]}, "mean_frequency_cm-1": 142, "mean_frequency_by_element_cm-1": {"Zn": 144, "Te": 121, "Se": 159}, "debye_temperature_of_the_mean_frequency_K": 272, "widest_gap_cm-1": 0, "zero_point_energy_meV_per_atom": 26.4, "vibrational_free_energy_meV_per_atom": {"50 K": 25, "100 K": 20, "200 K": -3, "298 K": -38, "600 K": -187, "1000 K": -444}, "vibrational_entropy_J_per_K_mol_atoms": {"50 K": 5.6, "100 K": 14.8, "200 K": 29.0, "298 K": 38.3, "600 K": 55.3, "1000 K": 67.9}, "isochoric_heat_capacity_J_per_K_mol_atoms": {"50 K": 9.2, "100 K": 17.5, "200 K": 22.6, "298 K": 23.8, "600 K": 24.7, "1000 K": 24.8}, "isochoric_specific_heat_at_298_K_J_per_g_K": 0.283, "mean_on_site_force_constant_N_per_m": {"Zn": 94, "Te": 134, "Se": 136}, "rms_displacement_along_one_axis_at_298_K_Å": {"Zn": 0.117, "Te": 0.1, "Se": 0.099}, "rms_displacement_along_one_axis_at_0_K_Å": {"Zn": 0.049, "Te": 0.038, "Se": 0.042}, "rms_displacement_by_axis_at_298_K_Å": {"Zn": {"c": 0.117, "perpendicular to c": 0.117}, "Te": {"c": 0.1, "perpendicular to c": 0.1}, "Se": {"c": 0.098, "perpendicular to c": 0.1}}}, "structure": {"cell": {"a": 5.861, "c": 11.712}, "sites": [["Zn", "8d", 0.274, 0.25, 0.125], ["Te", "4a", 0, 0, 0], ["Se", "4b", 0, 0, 0.5]], "relaxed_in": "r²SCAN+rVV10", "starting_structure": "a calculated one from the Alexandria database"}, "ground_state": {"method": "r²SCAN+rVV10", "program": "dft", "energy_above_hull_meV_per_atom": 14, "magnetic_order": "none"}, "notes_on_the_results": {"notes": ["The zone's boundary is listed only where a wave doubles the cell. The softest mode there has 43% of its kinetic energy on Te, 42% on Zn and 14% on Se.", "The spectrum has no gap wider than 6 cm⁻¹.", "The remaining notes are on the crystal's structure and ground state.", "An estimate puts this formula's other structure higher. It rests on a stored DFT result in the DFT code's r²SCAN, shifted by a fit to the scale of the DFT code's r²SCAN+rVV10. Only the shift depends on a structure that a learned potential relaxed."]}, "run_times": {"this_property": ["r²SCAN+rVV10 single point, 9 runs (8 atoms, 128 k-points): 15 to 36 s each on 4 vCPUs, summing to 4.1 min.", "r²SCAN+rVV10 single point, 22 runs (16 atoms, 64 k-points): 13 to 23 s each on 16 vCPUs (AMD EPYC), summing to 6.5 min.", "r²SCAN DFPT permittivity and Born charges with their ground state (8 atoms, 75 k-points, 7×7×7 k-mesh for the density and further k-points of its own for the field's response): 4.2 min on 4 vCPUs (Intel Xeon).", "phonopy, phonon spectrum and thermal properties from given force constants (8 atoms): 2 s on 4 vCPUs (AMD EPYC).", "phonopy, phonon density of states from given force constants (8 atoms): 1 s on 4 vCPUs (AMD EPYC).", "phonopy, phonon dispersion from given force constants (8 atoms): 1 s on 4 vCPUs (AMD EPYC).", "Together these used 2.3 vCPU-hours."]}}